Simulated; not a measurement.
{"formula": "BiMgO(AsO4)", "space_group": "P-1", "property": "electric field gradients and quadrupole couplings", "method": {"name": "r²SCAN", "program": "dft", "known_error": "In our tests on 74 crystals, 83 quadrupole couplings of various elements lay typically 10% from the measured ones, and within 25% four times in five, though small ones can be far off."}, "notes": ["The gradients are for atoms at rest. Vzz is the tensor's principal value of largest size. A coupling is the size of eQVzz/h, for the isotope's tabulated quadrupole moment Q (Stone, IAEA, INDC(NDS)-0833, 2021, and for Bi arXiv:2503.19488). A site's number counts its element's sites in the structure's order. The gradients are calculated with harder PAW data than usual, which can change the gradients at elements other than Bi by about a tenth.", "Spin–orbit coupling is left out, which can move the gradients at and beside Bi. In our tests it moved some heavy elements' by next to nothing, and Bi's in Bi₂Se₃ by over half.", "The remaining notes are on the crystal's structure and ground state.", "With spin–orbit coupling a gap in r²SCAN is usually too narrow, so it needn't be nearer the real one than the gap without."], "values": {"sites": {"Bi": {"Vzz_1e21_V_per_m2": -78.2, "asymmetry": 0.41, "Vzz_axis": "towards a neighbouring O", "isotope": "209Bi", "quadrupole_coupling_size_MHz": 798, "highest_NQR_line_MHz": 131}, "Mg": {"Vzz_1e21_V_per_m2": 0.85, "asymmetry": 0.19, "isotope": "25Mg", "quadrupole_coupling_size_MHz": 4.11, "highest_NQR_line_MHz": 1.23}, "As": {"Vzz_1e21_V_per_m2": -3.45, "asymmetry": 0.5, "isotope": "75As", "quadrupole_coupling_size_MHz": 26.0, "highest_NQR_line_MHz": 13.5}, "O1": {"Vzz_1e21_V_per_m2": 12.7, "asymmetry": 0.51, "isotope": "17O", "quadrupole_coupling_size_MHz": 7.84, "highest_NQR_line_MHz": 2.25}, "O2": {"Vzz_1e21_V_per_m2": 12.6, "asymmetry": 0.45, "isotope": "17O", "quadrupole_coupling_size_MHz": 7.81, "highest_NQR_line_MHz": 2.26}, "O3": {"Vzz_1e21_V_per_m2": 6.51, "asymmetry": 0.66, "isotope": "17O", "quadrupole_coupling_size_MHz": 4.03, "highest_NQR_line_MHz": 1.13}, "O4": {"Vzz_1e21_V_per_m2": 13.0, "asymmetry": 0.25, "isotope": "17O", "quadrupole_coupling_size_MHz": 8.03, "highest_NQR_line_MHz": 2.38}, "O5": {"Vzz_1e21_V_per_m2": 11.7, "asymmetry": 0.38, "isotope": "17O", "quadrupole_coupling_size_MHz": 7.26, "highest_NQR_line_MHz": 2.12}}}, "structure": {"cell": {"a": 5.29, "b": 6.764, "c": 6.868, "alpha": 110.81, "beta": 107.95, "gamma": 95.86}, "sites": [["Bi", "2i", 0.0921, 0.2609, 0.0321], ["Mg", "2i", 0.331, 0.8656, 0.7295], ["As", "2i", 0.3425, 0.3161, 0.6127], ["O", "2i", 0.0814, 0.2751, 0.3742], ["O", "2i", 0.234, 0.1549, 0.7258], ["O", "2i", 0.2688, 0.9998, 0.0477], ["O", "2i", 0.3721, 0.7394, 0.4277], ["O", "2i", 0.4181, 0.5832, 0.7921]], "relaxed_in": "r²SCAN", "starting_structure": "a guess, made by putting other elements into another crystal's structure, and relaxing or resizing it with learned potentials"}, "ground_state": {"method": "r²SCAN", "program": "dft", "energy_above_hull_meV_per_atom": 0, "magnetic_order": "none"}, "notes_on_the_results": {"notes": ["By Löwdin's projections, Bi's p orbital along the axis of Vzz holds 0.69 electrons, and the two across it 0.49 each on average. These counts move charge from anions to cations, so they compare only between sites with like neighbours, and to about 0.03 electron. In our tests such counts followed large changes of a gradient, but not always those of about 10%.", "The remaining notes are on the crystal's structure and ground state.", "Without spin–orbit coupling, a wide gap in r²SCAN of an oxide of Bi is typically within about 10% of the measured edge of absorption."]}, "run_times": {"this_property": ["r²SCAN single point with electric field gradients (16 atoms, 200 k-points, 800 eV cutoff): 29 s on 16 vCPUs (AMD EPYC).", "r²SCAN single point (16 atoms, 200 k-points): 17 s on 16 vCPUs (AMD EPYC).", "Together these used 12 vCPU-minutes."]}}